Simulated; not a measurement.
{"what": "Modifying a surface, as before an etch: added HCl, on bare wurtzite ZnO(10-10)", "coverage": "6 HCl molecules in the cell, which is 4.5 per nm², or 3/4 for each (1×1) cell of the unreconstructed face", "series": "The coverage changes, through 1, 2, 4, 6, 8 and 12 in the cell.", "method": "Plane-wave PAW DFT in our DFT code, with a smooth cutoff centred on 570 eV, a Γ-centred 2×2 mesh, a dipole correction, and Gaussian smearing of 0.02 eV, extrapolated to zero. Slabs and gases were relaxed in r²SCAN+rVV10. RPBE, rev-vdW-DF2 and HSE06 are single points on the r²SCAN+rVV10 structures and lattice, and of those only rev-vdW-DF2 has dispersion. The cell keeps the untreated lattice, so a modified layer can be strained. Energies have no zero-point, thermal or spin–orbit terms, and none is a barrier. Each slab's energy had a search for lower electronic states, spin-polarised ones included (a lighter one in HSE06). Each gas is the lowest of a few shapes, in each functional's own lowest spin, which needn't be the measured ground state.", "starting_surface": "Zn₆₄O₆₄, over 134.1 Å². The slab was cut from the bulk crystal, with 4 bilayers, of which the lowest 2 are held. Its back is bare and relaxed.", "search": "Basin hopping with short anneals, on the learned potentials PET-MAD-XS and PET-MAD-S (1.6), which have no spin, tried 15,725 structures, with the added atoms on the surface, in its bonds and beneath it. The lowest structures at a lower coverage (repeated at other sites) and with other added elements were also tried here, first on a learned potential. The surface's own atoms could move, but none was added or lost. A structure didn't count if a molecule had come off (but for a hydride that hydrogen bonds hold), if two like added atoms had bonded, if one lay among the held atoms, or if it stood over 6 Å above the starting top. DFT calculated 16 of them and relaxed 10, with PET-MAD-S choosing the optimiser's steps. The lowest in this cell needn't be the real surface's form, nor one that it can reach.", "known_errors": "This surface's values haven't been checked against measurements. On elemental metals, r²SCAN+rVV10 overbound 14 measured adatoms by a mean 12% of their bonds (0.41 eV), and RPBE erred by 5%. Against nine measured enthalpies of reactions among main-group gases, the bare electronic energies were off by a mean 2% (0.16 eV) in r²SCAN+rVV10, 8% in RPBE, 5% in rev-vdW-DF2 and 2% in HSE06. Against four of tungsten's fluorides, which also lack spin–orbit coupling, r²SCAN+rVV10 overbound by a mean 7% (0.9 eV). Removal energies haven't been checked against measurements, and aren't etch rates. They can jump by several eV between coverages, with how well the hole heals. Of about 1,600 whose remaining atoms another calculation also reached, a fifth were over 10% lower with the rest in its lowest known form. RPBE's removal energies can be far below the others'. In one test each on Si, TiN and HfO₂, relaxing the slabs in RPBE at its own volume raised them by 1, 5 and 19% (up to 0.65 eV), which closed under a fifth of that difference. A second search, twice as hard and from another seed, ended over 0.05 eV a cell above or below the first in 3 of 78 plain overlayers, and in 33 of 76 rebuilt layers. Those 33 differed by a median 3% of the mean reaction energy (0.04 eV), and four by over 10%. On the same structures and one k-point, VASP differed from our DFT code by a mean 0.7% in both 173 reaction energies (0.01 eV) and 100 removal energies (0.03 eV).", "lowest_structure_in_r²SCAN+rVV10": "The added atoms lie on the surface, and break none of its back bonds. Still whole: 0 of the 6 HCl.", "reaction_energies_eV (negative is downhill)": [{"reaction": "HCl(g) → HCl(surface, split or whole)", "mean_from_the_starting_surface": {"r²SCAN+rVV10": -2.27, "RPBE": -1.66, "rev-vdW-DF2": -2.04, "HSE06": -2.04}, "methods_on_its_sign": "they agree", "mean_from_4_to_6_in_the_cell": {"r²SCAN+rVV10": -2.17, "RPBE": -1.51, "rev-vdW-DF2": -1.96, "HSE06": -1.9}}], "taking_off_an_atom": {"about": "The energy to take one atom of the surface into the gas, alone or with ligands from within 5 Å. PET-MAD-S ranked up to 12 unlike atoms that have enough within that reach, mostly with only their own and the nearest others, and DFT relaxed what the easiest of those left behind. That had no further search, so each value is an upper bound on its reaction's energy in this cell. A lone atom was taken from a modified site. Bonds and moves are net changes, since a like atom can drop into the hole. Only these products were tried.", "from_this_surface": [{"leaves_as": "ZnCl₂(g)", "its_unpaired_electrons_in_r²SCAN+rVV10": 0, "energy_eV": {"r²SCAN+rVV10": 3.51, "RPBE": 1.85, "rev-vdW-DF2": 3.04, "HSE06": 2.62}, "methods_on_the_sign": "they agree", "bonds_cut": {"Zn–O": 3, "Zn–Cl": 2}, "net_bonds_gained_by_the_rest": {"Zn–O": 1}, "its_ligands": "It had 1 of its 2 ligands, and took 1 from other atoms.", "atoms_tried": 5, "largest_move_of_the_rest_Å": 0.58}, {"leaves_as": "H₂O(g)", "its_unpaired_electrons_in_r²SCAN+rVV10": 0, "energy_eV": {"r²SCAN+rVV10": 2.12, "RPBE": 1.57, "rev-vdW-DF2": 1.92, "HSE06": 1.92}, "methods_on_the_sign": "they agree", "bonds_cut": {"O–H": 1, "Zn–O": 3}, "net_bonds_gained_by_the_rest": {"Zn–Cl": 2}, "its_ligands": "It had 1 of its 2 ligands, and took 1 from other atoms.", "atoms_tried": 5, "largest_move_of_the_rest_Å": 2.46}]}, "the_modified_layer": {"about": "All in r²SCAN+rVV10, as means over each group. For the surface's own atoms, two numbers are the values before and after the modification. Bonds are judged by distance. A back bond joins two of the starting surface's atoms, other than H and terminal groups, and counts as broken once it's 25% longer or another atom has gone into it. ICOHP (more negative for a stronger covalent bond, and not a bond energy) and the bond order ICOBI come from our DFT code's own, still provisional projection, and compare only between bonds of the same elements. Bader's charges are left out where their basins are in doubt. Löwdin's depend on the projection, and show only trends.", "added_atoms": [{"atoms": "4 Cl, bonded to 2 Zn", "height_over_those_Å": 1.76, "Bader_charge_e": -0.62, "Löwdin_charge_e": -0.59, "Cl–Zn": {"length_Å": 2.392, "range_Å": [2.28, 2.51], "ICOHP_eV": -1.6, "ICOBI": 0.25}}, {"atoms": "2 Cl, bonded to 1 Zn", "height_over_those_Å": 1.86, "Bader_charge_e": -0.65, "Löwdin_charge_e": -0.59, "Cl–Zn": {"length_Å": 2.217, "ICOHP_eV": -2.29, "ICOBI": 0.34}}, {"atoms": "6 H, bonded to 1 O", "height_over_those_Å": 0.91, "Bader_charge_e": 0.61, "Löwdin_charge_e": 0.4, "H–O": {"length_Å": 0.977, "ICOHP_eV": -9.18, "ICOBI": 0.75}}], "lowest_and_highest_added_atom_over_the_starting_top_Å": [0.86, 2.01], "mean_distance_to_the_nearest_like_added_atom_Å": {"Cl": 4.04, "H": 3.27}, "the_surface's_atoms": [{"atoms": "6 O, bonded to 1 H of the added atoms", "rise_Å": -0.01, "Bader_charge_e": [-1.24, -1.26], "change_of_Löwdin_charge_e": 0.24, "back_bonds_an_atom": {"before": 3.0, "kept": 3.0}, "kept_back_bonds": {"to": "Zn", "length_Å": [1.885, 2.031], "ICOHP_eV": [-2.56, -1.66], "ICOBI": [0.339, 0.2]}}, {"atoms": "6 Zn, bonded to 1 Cl of the added atoms", "rise_Å": 0.4, "Bader_charge_e": [1.24, 1.26], "change_of_Löwdin_charge_e": -0.01, "back_bonds_an_atom": {"before": 3.0, "kept": 3.0}, "kept_back_bonds": {"to": "O", "length_Å": [1.888, 1.994], "ICOHP_eV": [-2.41, -1.88], "ICOBI": [0.328, 0.24]}}, {"atoms": "2 Zn, bonded to 2 Cl of the added atoms", "rise_Å": 0.58, "Bader_charge_e": [1.24, 1.3], "change_of_Löwdin_charge_e": -0.02, "back_bonds_an_atom": {"before": 3.0, "kept": 3.0}, "kept_back_bonds": {"to": "O", "length_Å": [1.888, 2.047], "ICOHP_eV": [-2.41, -1.6], "ICOBI": [0.328, 0.204]}}], "broken_back_bonds_in_the_cell": 0}, "levels_eV": {"about": "The edges are the highest filled and lowest empty levels on the mesh, from the vacuum over the top face. The whole slab's are often states of its untreated back. They are a thin slab's, which may be surface states, and aren't the bulk's ionisation energy or electron affinity.", "edges": {"r²SCAN+rVV10": {"before": {"whole_slab": [-5.91, -4.65]}, "after": {"whole_slab": [-7.09, -5.73]}}, "HSE06": {"before": {"whole_slab": [-6.7, -4.17]}, "after": {"whole_slab": [-8.03, -5.38]}}}, "rise_of_the_vacuum_level_over_the_held_atoms'_potential": {"r²SCAN+rVV10": 1.16, "RPBE": 1.2, "rev-vdW-DF2": 1.04, "HSE06": 1.3}}, "other_structures": {"others_that_r²SCAN+rVV10_relaxed_to_within_0.01_to_0.2_eV_a_cell": 5, "some_with_other_sites_or_bonds (which needn't be the next lowest)": [{"r²SCAN+rVV10_energy_above_this_one_eV_a_cell": 0.13, "added_atoms": "6 H bonded to 1 O; 3 Cl bonded to 1 Zn; 3 Cl bonded to 2 Zn. Broken bonds of the surface's own: 0."}, {"r²SCAN+rVV10_energy_above_this_one_eV_a_cell": 0.52, "added_atoms": "6 H bonded to 1 O; 4 Cl bonded to 1 Zn; 2 Cl bonded to 2 Zn. Broken bonds of the surface's own: 2. New ones: 2."}]}, "structure": {"about": "Relaxed in r²SCAN+rVV10, in Cartesian Å, and without its 64 deepest atoms.", "cell": [[12.903, 0.0, 0.0], [0.0, 10.392, 0.0], [0.0, 0.0, 29.0]], "added": ["Cl 4.85 1.41 13.33", "Cl 11.31 6.61 13.33", "Cl 2.97 7.30 13.19", "Cl 0.28 2.09 13.19", "Cl 9.42 2.11 13.19", "Cl 6.73 7.29 13.19", "H 8.10 9.99 12.24", "H 1.65 4.79 12.24", "H 1.57 10.00 12.23", "H 8.02 4.80 12.23", "H 11.29 4.89 12.18", "H 4.84 10.08 12.18"], "others": ["Zn 4.84 7.55 11.55", "Zn 11.29 2.35 11.55", "Zn 4.84 2.62 11.47", "Zn 11.29 7.81 11.47", "Zn 1.72 7.66 11.32", "Zn 8.17 2.46 11.32", "Zn 1.52 2.46 11.32", "Zn 7.97 7.66 11.32", "O 4.84 9.60 11.31", "O 11.29 4.41 11.31", "O 1.60 9.71 11.31", "O 8.07 9.71 11.31", "O 8.05 4.51 11.31", "O 1.62 4.51 11.31", "O 11.29 9.68 11.26", "O 4.84 4.48 11.26", "O 9.62 7.13 10.45", "O 6.51 1.94 10.45", "O 3.17 1.94 10.45", "O 0.06 7.14 10.45", "Zn 9.70 5.19 10.38", "Zn 3.25 10.38 10.38", "Zn 3.32 5.18 10.38", "Zn 9.78 10.37 10.38", "Zn 6.42 10.39 10.38", "Zn 12.87 5.19 10.38", "Zn 12.80 10.37 10.38", "Zn 6.35 5.18 10.38", "O 3.30 7.13 10.28", "O 12.83 1.94 10.28", "O 9.75 1.93 10.28", "O 6.38 7.13 10.28", "Zn 9.67 7.76 8.56", "Zn 3.22 2.56 8.55", "Zn 6.46 2.56 8.55", "Zn 0.01 7.76 8.55", "O 6.45 9.75 8.55", "O 9.68 4.55 8.55", "O 12.90 4.56 8.55", "O 3.23 9.75 8.55", "O 9.66 9.72 8.53", "O 3.20 4.53 8.53", "O 0.02 9.72 8.52", "O 6.47 4.53 8.52", "Zn 3.25 7.77 8.46", "Zn 9.70 2.57 8.46", "Zn 12.88 2.57 8.46", "Zn 6.43 7.77 8.46", "Zn 4.84 5.15 7.63", "Zn 11.29 10.34 7.63", "Zn 1.61 5.18 7.61", "Zn 8.07 10.38 7.61", "Zn 1.61 10.38 7.61", "Zn 8.07 5.19 7.61", "Zn 4.84 10.39 7.61", "Zn 11.29 5.19 7.61", "O 4.84 1.96 7.60", "O 11.29 7.16 7.60", "O 8.08 7.15 7.57", "O 1.62 1.96 7.57", "O 8.06 1.95 7.57", "O 1.61 7.15 7.57", "O 11.29 1.92 7.52", "O 4.84 7.12 7.52"]}, "beyond_DFT": {"method": "The RPA is exact exchange and the random-phase approximation's correlation on PBEsol's orbitals, in our DFT code, as single points without spin on the r²SCAN+rVV10 structures, and rSE adds renormalised single excitations. The slabs have one shifted k-point, or 2×2 where that needed a large correction, and 10 Å or more of vacuum, and the response a cutoff of 200 eV, with our DFT code's own corrections for the mesh and that cutoff. A 2×2 mesh moved three such energies by at most 2%, and six with large corrections by 1 to 22% (about 0.02 eV at most). 400 eV moved three on Si(100) by about 1%. These values haven't been checked against measurements.", "k_mesh": "1×1", "reaction": "HCl(g) → HCl(surface, split or whole)", "mean_from_the_starting_surface_eV": {"RPA": -2.06, "RPA+rSE": -2.04}}, "run_times": ["r²SCAN+rVV10 relaxation of the starting surface in our DFT code, with other functionals' single points (128 atoms): 846 s on 16 vCPUs (AMD EPYC).", "r²SCAN+rVV10 relaxations of a gas in our DFT code, with other functionals' single points, 3 runs (2 to 3 atoms): 291 to 800 s each on 8 vCPUs (AMD EPYC).", "relaxations with the treatment undone, on the learned potential PET-MAD-S (1.6): 23 s on 16 vCPUs (AMD EPYC).", "HSE06 single points in our DFT code, from r²SCAN+rVV10's states, 2 runs (128 to 140 atoms): 46 to 102 s each on one H200.", "basin hopping on the learned potentials PET-MAD-XS and PET-MAD-S (1.6), 2 runs (140 atoms): 3,812 to 4,782 s each on 16 vCPUs (AMD EPYC, Intel Xeon).", "r²SCAN+rVV10 relaxations of a coverage's candidates in our DFT code, with other functionals' single points (140 atoms): 7,284 s on 16 vCPUs (Intel Xeon).", "relaxations with a learned potential, and not DFT, 3 runs (140 atoms): 1 s each on one shared H100.", "r²SCAN+rVV10 relaxations of the surfaces that products leave behind, in our DFT code, with other functionals' single points (137 atoms): 1,116 s on 16 vCPUs (AMD EPYC).", "the RPA on PBEsol's orbitals, in our DFT code, 2 runs (128 to 140 atoms): 57 to 71 s each on one H200.", "the RPA on PBEsol's orbitals, in our DFT code (2 atoms): 12 s on one H100."]}